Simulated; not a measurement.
{"formula": "SbTe2Se6", "space_group": "C2/m", "property": "surface energy and work function", "of": {"face": "(2 0 -1)", "termination": "3 Se, with SbTe2 at 1.68 Å beneath it as cut"}, "method": {"name": "r²SCAN+rVV10 on a slab", "program": "dft", "known_error": "In our r²SCAN tests, work functions were 0.2 eV too low on average and up to 0.7 (37 faces of 16 crystals), and five elements' mean surface energies within 21% of measurement; compounds' are untested."}, "notes": ["The surface stress is rough: in our test on one face of a metal, it went from 0.8 to 1.9 N/m with the mesh and the thickness.", "Layers, chains or molecules can stay where the learned potential left them, with forces under the limit, so the outer atoms' moves are unsure.", "The cut breaks no bond between nearest neighbours.", "The slab is bare and stoichiometric. A learned potential (PET-OMat) chose its cut and starting positions, from which r²SCAN+rVV10 relaxed it. A reconstruction may have been missed, and no other thickness was tried.", "The values leave out spin–orbit coupling."], "structure": {"cell": {"a": 16.924, "b": 3.878, "c": 7.674, "beta": 102.02}, "sites": [["Sb", "2a", 0, 0, 0], ["Te", "4i", 0.3335, 0, 0.6676], ["Se", "4i", 0.1696, 0, 0.0714], ["Se", "4i", 0.1643, 0, 0.598], ["Se", "4i", 0.496, 0, 0.2605]], "relaxed_in": "r²SCAN+rVV10", "starting_structure": "a calculated one from the Alexandria database", "slab": {"atoms": 18, "thickness_A": 12.5, "surface_cell": {"a": 3.88, "b": 10.35, "gamma": 79.2}}}, "values": {"surface_energy_J_per_m2": 0.17, "cleavage_energy_meV_per_A2": 21.3, "work_function_eV": 5.43, "tensile_surface_stress_averaged_over_directions_N_per_m": 0.1, "outer_atoms_move_out_from_slab_middle_A": {"Se": 0.0}}, "ground_state": {"method": "r²SCAN+rVV10", "program": "dft", "energy_above_hull_meV_per_atom": 35, "magnetic_order": "none"}, "run_times": {"this_property": ["The learned potential PET-OMat, first guess at the structure, which DFT may not use (9 atoms): 13 s on 4 vCPUs (AMD EPYC).", "The learned potential PET-OMat, screening and relaxations of candidate slabs, 3 runs (at most 112 atoms): from 43 s (1 face) to 3.3 min (16 faces) on 16 vCPUs (Intel Xeon), summing to 5.2 min.", "r²SCAN+rVV10 relaxation in a fixed cell (18 atoms, 40 k-points, cell with vacuum, 4 steps): 55 s on 4 vCPUs (AMD EPYC 9R45).", "r²SCAN+rVV10 relaxation in a fixed cell, 3 runs (27 atoms, 30 k-points, cell with vacuum): from 76 s (8 steps) to 2.7 min (10 steps) on 16 vCPUs (Intel Xeon), summing to 5.5 min.", "r²SCAN+rVV10 single point (18 atoms, 84 k-points, cell with vacuum): 3.1 min on 4 vCPUs (Intel Xeon Platinum 8375C).", "r²SCAN+rVV10 single point, 6 runs: from 36 s (9 atoms, 924 k-points) to 79 s (27 atoms, 56 k-points, cell with vacuum) on 16 vCPUs, summing to 5.6 min.", "Together these used 4.6 vCPU-hours.", "These runs were for 4 cuts of its faces together."]}}